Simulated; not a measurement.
{"what": "One He atom of 8 eV hits bare W(100), along the normal, as an ion from a plasma would", "aimed_at": "point 19 of an evenly scattered sequence", "series": "Other records change one of the energy, the projectile, the angle, the aim and the surface.", "method": "Born–Oppenheimer dynamics on r²SCAN forces from plane-wave PAW DFT in VASP, at a cutoff of 400 eV, with the PAW files W_sv_GW and He_GW, one k-point off Γ, Gaussian smearing of 0.2 eV and no dipole correction. Our script moved the atoms by velocity Verlet, with a varying time step. The slab was relaxed in r²SCAN, to forces of 0.04 eV/Å, and starts at rest, with no thermal or zero-point motion. The He arrives as a neutral atom with 8 eV far from the surface, and stands for an ion that has been neutralised on its way in. The atoms at the slab's back are on weak springs, with friction and a mass of at least 16 daltons, so that they take up the shock as a deep solid would. Atoms over 3.6 Å to the side of the first contact have a weaker friction, which takes up what would have spread sideways, unless the projectile has touched them or they're off their sites. Spin-polarised states are tried as atoms come loose, but only for H and for those with two or more unpaired electrons when free, and not always for fast ones, which can be taken out from 1 Å beyond a bond's length. If a trial's state is lower, and the atom or group that gains the moment is loose, that gets the difference back as motion, having been pulled back by too high a state. Otherwise the difference is lost. Whatever comes clear of the slab is taken out of the cell, and its energy is corrected for the rest of its way by calculating it and the slab apart. The run ends 60 fs after the last atom had 1 eV or was on its way out, or at a limit of time or steps. It goes on for up to 510 fs after the hardest collision while a halogen, or a projectile heavier than He, is driven in and most of the energy is potential, since it may then rebound. If a bond has changed, an atom other than H is over 2 Å from its place, or the slab has gained or lost an atom, it's then relaxed with its back held, which is a sudden quench.", "surface": "The slab was cut from the bulk crystal, with 7 atomic layers. The lowest 2 are held at the bulk's places. The cell is narrower than the usual one, in which the electrons converged too slowly. That should matter little, since He of this energy hardly moves W. For this impact it was thickened by 1.6 Å of its crystal. The cell is W₆₄, over 80 Å², and 11.1 Å thick. Here only 8 atoms count as its back, and the rest are free. In r²SCAN its top layer relaxed into the c(2×2) zigzag, with its atoms 0.28 Å to either side of their ideal places.", "known_errors": "This is one trajectory, and no yield or mean. The first collision changes smoothly with the aim and the energy, but what leaves and what damage stays can change wholly with a shift of a few tenths of an Å, as a real surface's vibrations would bring. The surface is undamaged, where one under a plasma is soon disordered. The electrons stay in their ground state, so an ion's neutralisation energy and any heating of the electrons are left out. Along the part of its path that lies no more than 1 Å outside the slab, Lindhard and Scharff's formula puts the projectile's loss to them at 0.4 eV (5% of its energy), which is only a rough guide for so slow an atom. The usual cells' sizes and frictions were tested with the learned potential NEP89 and a ZBL repulsion, on 780 impacts of Ar at 25 to 75 eV on 13 surfaces, against cells of about 800 to 1,500 atoms, which for the amorphous ones were wider but no deeper. The projectile's fate was the same in 97%, and the energy that it kept differed by a mean 0.4% of the impact's. Where either cell lost an atom off its top, both lost as many in about 70%. The counts of broken bonds differed by 28% of their mean. In r²SCAN this method passed our check against measured scattering and trapping of noble gases on Pt and W, which doesn't test damage or sputtering. For Xe of 4 to 14 eV on Pt(111), the 89 of 96 trajectories that left at the measured angles lost a mean 47% of their energy, against 53% measured at 800 K (Rettner, Barker and Bethune, Phys. Rev. Lett. 67, 2183 (1991), read off a later replot). Their mean error was 11% of the loss, and 34% of its larger changes, of which 94% had the right sign. That met the mark that we had set beforehand. Of He atoms of 8, 15 and 25 eV on W(100), in a narrower cell of 64 atoms with the c(2×2) reconstruction, 0 of 32, 4 of 32, 9 of 32 weren't reflected, which a thin slab and a short run overstate, against 1%, 6%, 20% measured (van Gorkum and Kornelsen, Radiat. Eff. 52, 25 (1980)). That met the mark that we had set beforehand.", "depths": "Depths count down from the host's top, which is the highest atom of its own elements in the slab at rest, outside any loose molecule, and are negative above that. Bonds are judged by distance.", "first_atoms_near_the_line_of_flight_in_r²SCAN": [{"atom": "W", "depth_Å": 0.0, "off_the_line_by_Å": 1.46, "bonded_to": "9 W", "its_shortest_bond_Å": 2.49, "Bader_charge_e": -0.11}, {"atom": "W", "depth_Å": 0.0, "off_the_line_by_Å": 1.59, "bonded_to": "9 W", "its_shortest_bond_Å": 2.49, "Bader_charge_e": -0.11}, {"atom": "W", "depth_Å": 1.5, "off_the_line_by_Å": 1.02, "bonded_to": "13 W", "its_shortest_bond_Å": 2.49, "Bader_charge_e": 0.07}, {"atom": "W", "depth_Å": 3.1, "off_the_line_by_Å": 1.67, "bonded_to": "14 W", "its_shortest_bond_Å": 2.71, "Bader_charge_e": 0.02}], "outcome_in_r²SCAN": "The He is reflected, and keeps 7.19 eV (89.9% of its energy). Nothing else leaves within 119 fs. No bond is left broken or new.", "the_trajectory_in_r²SCAN": {"fs": 119, "steps": 83, "the_projectile's_greatest_depth_Å": 0.12, "its_closest_approaches_Å": {"W": 1.49}, "what_came_clear": [{"what": "He", "through": "the top", "clear_after_fs": 56, "kinetic_energy_far_away_eV": 7.19, "degrees_from_the_normal": 29, "turned_by_degrees": 151, "cost_of_the_rest_of_its_way_when_taken_out_eV": 0.02}], "greatest_kinetic_energy_of_one_of_the_slab's_atoms_eV": {"W": {"in_the_trajectory": 0.25, "from_a_head-on_collision_of_two_free_atoms": 0.67}}, "where_the_energy_is_at_the_end_eV": {"the_motion_of_all_that_left": 7.19, "the_motion_of_all_that_stayed": 0.33, "potential_energy": 0.37, "taken_up_by_friction": 0.04, "lost_by_the_total's_error": 0.07}, "some_steps": {"columns": ["fs", "the projectile's depth, Å", "its kinetic energy, eV", "its nearest atom, Å", "the slab's kinetic energy, eV", "the potential energy, eV"], "rows": [[0.7, -3.17, 7.94, "W 3.49", 0.0, 0.06], [4.0, -2.52, 7.78, "W 2.91", 0.0, 0.21], [7.4, -1.87, 7.38, "W 2.38", 0.0, 0.62], [10.9, -1.23, 6.38, "W 1.91", 0.0, 1.62], [14.9, -0.59, 3.86, "W 1.59", 0.02, 4.15], [20.5, -0.03, 1.93, "W 1.64", 0.15, 5.92], [24.5, 0.12, 1.37, "W 1.49", 0.32, 6.34], [28.0, -0.01, 2.75, "W 1.60", 0.5, 4.76], [37.1, -0.99, 5.81, "W 1.82", 0.6, 1.6], [44.4, -2.1, 7.03, "W 2.28", 0.51, 0.45], [47.9, -2.67, 7.15, "W 2.74", 0.45, 0.38], [54.9, -3.8, 7.21, "W 3.83", 0.35, 0.4], [95.2, null, null, null, 0.25, 0.47]]}}, "the_hardest_collision": {"about": "The step with the greatest force on the projectile, before anything had left. Its potential energy counts from the slab at rest and the projectile far away, and is a single point in each method on r²SCAN's structures. ", "fs": 24.5, "depth_Å": 0.12, "nearest_atom": "W", "distance_Å": 1.49, "r²SCAN_force_eV_per_Å": 9.7, "the_projectile's_kinetic_energy_eV": 1.37, "potential_energy_eV": {"r²SCAN": 6.34, "r²SCAN+rVV10": 6.28, "PBEsol": 5.95, "RPBE": 6.77}, "the_methods'_spread": "0.82 eV, which is 10% of the impact's energy"}, "starting_structure": {"about": "36 atoms at and beneath the first contact, relaxed in r²SCAN. All places are in Cartesian Å, with x and y from the aim, and z from the host's top. The line of flight crosses x = y = 0 at z = 2.00.", "cell": [[0.0, 8.942, 0.0], [-8.942, -4.471, 0.0], [0.0, 0.0, 25.1]], "atoms": ["W -0.73 -1.26 0.00", "W 1.53 0.42 0.00", "W -2.94 0.41 0.00", "W -0.73 3.21 0.00", "W 3.74 -1.26 0.00", "W 1.53 -4.05 0.00", "W 3.74 3.21 0.00", "W -2.94 -4.06 0.00", "W -0.72 0.73 -1.50", "W 1.52 -1.58 -1.50", "W 1.52 2.89 -1.50", "W -2.95 -1.58 -1.50", "W -0.72 -3.74 -1.50", "W 3.75 0.73 -1.50", "W -2.95 2.89 -1.50", "W -5.19 0.73 -1.50", "W 1.53 0.68 -3.10", "W -0.71 -1.52 -3.10", "W -2.94 0.68 -3.10", "W -0.71 2.95 -3.10", "W 3.76 -1.52 -3.10", "W 1.53 -3.79 -3.10", "W 3.76 2.95 -3.10", "W -2.94 -3.79 -3.10", "W -0.71 0.70 -4.66", "W 1.53 -1.54 -4.66", "W 1.53 2.93 -4.66", "W -2.94 -1.54 -4.66", "W 3.76 0.70 -4.66", "W -0.71 -3.77 -4.66", "W -2.94 2.93 -4.66", "W -5.18 0.70 -4.66", "W 1.53 0.70 -6.27", "W -0.70 -1.53 -6.27", "W -0.70 2.94 -6.27", "W -2.94 0.70 -6.27"]}, "run_times": ["r²SCAN relaxation in VASP, 3 runs (64 atoms): 2,251 to 3,655 s each on 32 vCPUs (AMD EPYC).", "single points of a free atom or molecule in VASP, in several spin states (r²SCAN) (1 atoms): 33 s on 16 vCPUs (AMD EPYC).", "a leg of a r²SCAN trajectory in VASP (65 atoms): 7,642 s on 32 vCPUs (Intel Xeon).", "single points in VASP (r²SCAN, r²SCAN+rVV10, PBEsol, RPBE), 2 runs (64 to 65 atoms): 1,292 to 1,541 s each on 32 vCPUs (Intel Xeon).", "single points of a free atom or molecule in VASP, in several spin states (r²SCAN, r²SCAN+rVV10, PBEsol, RPBE) (1 atoms): 79 s on 16 vCPUs (AMD EPYC).", "r²SCAN single point in VASP, with Bader's charges by critic2 (64 atoms): 726 s on 32 vCPUs (Intel Xeon)."]}